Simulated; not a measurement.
{"material": "amorphous SiO₂/largely crystalline HfO₂ with an oxide layer of 50% Ge and 50% Ti", "family": "dipole layers between amorphous silica and largely crystalline hafnia", "design": {"dopant": "Ge", "codopant": "Ti", "share": 50}, "added_cations_1e14_per_cm2": {"Ge": 3.63, "Ti": 3.63}, "method": "Learned potentials made this structure. NEP89 quenched the two films, and PET-MAD relaxed them, and then, with every mass set to 25 u, melted the middle of the stack at 5000 K, held it at 3200 K for 4.5 ps, cooled it to 1400 K in 9 ps and then to 100 K, and relaxed it. r²SCAN at 500 eV (PAW, Γ point, dipole correction) then relaxed it for up to 12 steps, towards 0.12 eV/Å. Atoms tagged 0 stayed where the potentials put them, and those tagged 2 moved as one body. The undoped stacks' and crystalline oxides' values were calculated beforehand in the DFT code, with the same PAW files. A threshold shift is the vacuum step of a blank, which is the same stack with a layer of HfO₂, less this stack's.", "check_against_measurements": "This method missed its check: for six elements, differences between mean shifts were 0.32 V off, where 0.25 was allowed and predicting no change gives 0.44. That supports a large change's direction, and not its size. The other quantities are unchecked. No measured shift was compared for Ge. Measured with Ti alone, in other stacks: about +0.25 V for 1 nm of its oxide (Maeng et al., Applied Physics Letters 96, 082905, 2010).", "limits": "There is no silicon channel, gate metal or fixed charge, and the layer was put at the interface by hand. The potentials have no explicit long-range electrostatics. PET-MAD's energies favour large dipoles more than r²SCAN's do, so it probably exaggerates differences between layers. The slab's free faces can set its gap. The melt's height is fixed by an assumed volume for each oxide, which the added thickness mostly repeats.", "note": "This is one small glass. Its step scatters from glass to glass by 0.6 to 1.2 V, depending on the layer, so only the mean of many is a prediction. A state's shares are as the DFT code divides it among the atoms, and another division would give other shares.", "zero_of_the_shifts": "The blank only adds HfO₂ to HfO₂, which should shift nothing, yet its vacuum step lies 0.26 ± 0.05 V from that of the stack with no layer, for an unknown cause. So the zero of these shifts is unsure by about that much, and those from the blank were mostly more negative than the measured ones. This layer's mean shift is negative from the blank and positive from the stack with no layer, so the calculation doesn't show which way it moves a threshold.", "threshold_shift_of_all_cells_V": {"mean": -0.12, "standard_error": 0.07, "cells": 124, "mean_from_the_stack_with_no_layer": 0.134}, "r2SCAN": {"vacuum_step_hafnia_less_silica_eV": -1.805, "slab_gap_eV": 3.853, "highest_filled_state_shares": {"O": 0.95, "Si": 0.02, "Hf": 0.02, "Ti": 0.0, "Ge": 0.01}, "lowest_empty_state_shares": {"O": 0.2, "Si": 0.0, "Hf": 0.05, "Ti": 0.74, "Ge": 0.01}, "threshold_shift_V": -0.025, "largest_force_left_eV_per_angstrom": 0.06, "dopants": {"Ge": {"effective_coordination_number": 4.1, "oxygen_bond_angstrom": 1.769, "share_of_its_oxygens_on_Si": 0.38, "share_of_its_oxygens_on_Hf": 0.56}, "Ti": {"effective_coordination_number": 4.29, "oxygen_bond_angstrom": 1.85, "share_of_its_oxygens_on_Si": 0.25, "share_of_its_oxygens_on_Hf": 0.5}}, "Si_O_Si_bridges": 42, "oxygens_on_one_Si": 12, "O_O_bonds": 0}, "structure_from_the_learned_potentials": {"cell_angstrom": [10.5, 10.5, 29.0], "elements": "O O Si O O Si O O O O Si Si O Si O O Si Si Si O Si O O O Si Si O O O O Si Si O O O O Si O O O O O Si O Si Si O Si O O O O Si O O O O O O O O Si O Si Si Si O O Si O O O O O Hf O O O O O O Hf Hf Hf Hf O Hf Hf O O O O O O O Hf O Hf O O O O O O Hf O Hf Hf O O Hf O Hf O O O O O Hf Hf Hf O O Hf O O O Hf O O O Hf Hf O O Hf O O O O Hf Hf O O O O O O O O O O O O Ti Ge Ge Ge Ti Ti Ge O O O O O Ti O", "tags": "100111001101111001110010100101000110100000010100001100010110011111110101211221212111122111112222212112211222112221221111111122221112212212112222111111111111111111111111", "positions_angstrom": [[9.704, 7.971, 14.095], [4.109, 6.675, 7.391], [1.584, 4.051, 7.914], [9.193, 9.765, 12.08], [6.304, 5.947, 11.379], [9.31, 6.445, 14.435], [2.352, 7.379, 5.638], [8.678, 5.124, 7.531], [3.394, 2.3, 9.855], [8.936, 3.623, 9.652], [1.629, 8.667, 6.358], [8.998, 9.364, 13.636], [1.119, 9.477, 12.904], [1.14, 9.274, 9.345], [4.985, 10.283, 13.194], [1.655, 8.47, 7.984], [7.398, 9.168, 8.447], [1.867, 8.328, 12.008], [8.942, 10.311, 10.588], [2.542, 3.638, 12.035], [3.836, 0.393, 6.216], [2.869, 3.189, 7.446], [1.889, 6.865, 12.681], [0.127, 3.354, 7.75], [1.569, 6.049, 14.028], [7.943, 5.652, 6.167], [7.91, 9.407, 5.347], [10.192, 10.027, 9.562], [6.96, 10.434, 7.527], [1.2, 8.184, 10.541], [5.672, 6.67, 7.811], [6.789, 10.482, 5.906], [5.194, 10.15, 5.666], [2.164, 10.499, 9.523], [3.392, 8.793, 11.818], [5.534, 3.272, 6.572], [1.396, 0.601, 13.187], [0.074, 8.82, 5.87], [6.182, 8.06, 8.506], [6.534, 6.389, 6.479], [7.602, 4.289, 5.295], [2.514, 9.981, 5.964], [3.943, 3.288, 6.217], [4.587, 0.175, 10.493], [9.007, 8.393, 6.073], [3.971, 10.305, 11.962], [3.984, 0.674, 7.821], [2.973, 6.073, 6.385], [8.116, 2.613, 7.198], [3.692, 1.853, 5.462], [0.806, 4.255, 18.044], [1.788, 4.294, 9.524], [9.042, 3.619, 8.046], [3.614, 4.779, 5.562], [7.008, 1.477, 5.262], [1.668, 7.046, 15.294], [8.846, 6.849, 5.52], [9.201, 6.074, 16.05], [6.574, 3.421, 10.544], [8.65, 8.45, 7.671], [5.913, 5.393, 8.779], [3.562, 0.786, 9.377], [8.403, 1.326, 10.608], [8.115, 2.906, 10.854], [2.958, 3.708, 10.469], [5.814, 4.84, 10.291], [0.033, 5.511, 13.914], [4.233, 4.682, 10.518], [7.038, 2.917, 6.032], [7.709, 9.474, 9.968], [1.665, 5.462, 7.136], [2.735, 0.833, 12.293], [0.394, 5.979, 23.732], [10.033, 2.166, 16.005], [2.433, 4.219, 19.556], [8.034, 7.72, 21.723], [5.314, 0.725, 21.918], [6.617, 2.275, 19.97], [8.079, 2.468, 23.678], [3.868, 9.51, 20.002], [0.389, 2.479, 23.737], [4.862, 9.616, 17.812], [10.296, 9.531, 18.458], [10.404, 6.007, 18.426], [2.74, 7.71, 19.615], [0.387, 9.482, 23.738], [6.787, 4.22, 23.305], [7.82, 7.663, 19.687], [5.412, 2.539, 16.507], [1.358, 9.517, 19.676], [0.288, 9.316, 16.364], [0.961, 0.816, 17.686], [8.035, 4.218, 21.72], [8.079, 9.465, 23.683], [5.314, 4.225, 21.915], [1.536, 7.73, 23.309], [0.064, 0.727, 21.921], [2.538, 0.763, 19.579], [2.784, 7.736, 21.722], [6.646, 6.059, 19.586], [3.564, 4.462, 17.985], [8.034, 0.717, 21.725], [5.314, 7.728, 21.917], [9.177, 2.662, 19.953], [5.068, 5.739, 18.239], [0.062, 7.73, 21.922], [4.199, 2.475, 22.204], [6.785, 7.72, 23.308], [3.894, 2.513, 20.006], [6.397, 5.891, 16.656], [1.534, 0.73, 23.312], [8.084, 5.964, 23.678], [9.45, 2.474, 22.206], [5.8, 9.355, 16.106], [5.638, 2.473, 23.732], [2.83, 9.481, 23.682], [3.779, 0.89, 18.056], [9.032, 0.644, 18.231], [7.607, 4.084, 19.698], [10.289, 2.493, 18.23], [8.938, 2.224, 14.061], [9.421, 0.117, 14.619], [4.147, 2.325, 14.154], [7.571, 0.509, 19.599], [2.785, 4.228, 21.719], [2.835, 5.98, 23.673], [2.832, 2.483, 23.681], [9.452, 5.974, 22.206], [9.064, 9.456, 20.143], [7.084, 1.506, 14.196], [3.902, 5.954, 20.098], [9.448, 9.477, 22.209], [6.783, 0.72, 23.309], [6.582, 9.139, 19.251], [5.641, 5.973, 23.729], [4.202, 5.976, 22.2], [9.188, 5.878, 20.051], [0.064, 4.224, 21.921], [1.371, 6.031, 19.819], [8.702, 4.328, 17.898], [1.539, 4.227, 23.307], [4.197, 9.477, 22.208], [5.637, 9.473, 23.736], [2.785, 0.734, 21.726], [5.235, 7.39, 13.844], [6.209, 0.739, 18.12], [5.273, 4.454, 13.626], [1.323, 2.405, 19.648], [7.438, 9.05, 13.798], [0.178, 1.631, 12.987], [8.499, 3.237, 12.379], [1.342, 7.578, 17.934], [6.056, 3.96, 18.431], [7.874, 6.076, 13.814], [5.215, 2.262, 18.412], [7.832, 4.957, 16.426], [1.822, 8.346, 16.38], [3.552, 3.767, 13.457], [5.757, 9.102, 14.34], [5.877, 2.7, 14.84], [0.387, 0.59, 15.861], [1.752, 0.645, 14.798], [4.239, 7.622, 18.196], [7.715, 3.694, 15.227], [9.214, 7.764, 18.224], [3.171, 9.324, 16.555], [6.174, 6.027, 13.183], [2.576, 4.853, 14.394]]}, "structure_after_r2SCAN": {"cell_angstrom": [10.5, 10.5, 29.0], "elements": "O O Si O O Si O O O O Si Si O Si O O Si Si Si O Si O O O Si Si O O O O Si Si O O O O Si O O O O O Si O Si Si O Si O O O O Si O O O O O O O O Si O Si Si Si O O Si O O O O O Hf O O O O O O Hf Hf Hf Hf O Hf Hf O O O O O O O Hf O Hf O O O O O O Hf O Hf Hf O O Hf O Hf O O O O O Hf Hf Hf O O Hf O O O Hf O O O Hf Hf O O Hf O O O O Hf Hf O O O O O O O O O O O O Ti Ge Ge Ge Ti Ti Ge O O O O O Ti O", "tags": "100111001101111001110010100101000110100000010100001100010110011111110101211221212111122111112222212112211222112221221111111122221112212212112222111111111111111111111111", "positions_angstrom": [[9.856, 7.81, 14.002], [4.109, 6.675, 7.391], [1.584, 4.051, 7.914], [9.278, 9.66, 12.039], [6.409, 5.902, 11.34], [9.463, 6.284, 14.351], [2.352, 7.379, 5.638], [8.678, 5.124, 7.531], [3.477, 2.273, 9.844], [8.95, 3.6, 9.647], [1.629, 8.667, 6.358], [9.127, 9.208, 13.582], [1.258, 9.35, 12.897], [1.181, 9.253, 9.352], [5.154, 10.133, 13.104], [1.655, 8.47, 7.984], [7.398, 9.168, 8.447], [1.985, 8.218, 11.957], [8.989, 10.263, 10.575], [2.596, 3.528, 12.023], [3.836, 0.393, 6.216], [2.869, 3.189, 7.446], [2.026, 6.737, 12.594], [0.127, 3.354, 7.75], [1.719, 5.908, 13.935], [7.943, 5.652, 6.167], [7.91, 9.407, 5.347], [10.234, 10.0, 9.549], [6.96, 10.434, 7.527], [1.257, 8.135, 10.52], [5.672, 6.67, 7.811], [6.789, 10.482, 5.906], [5.194, 10.15, 5.666], [2.21, 10.469, 9.569], [3.509, 8.683, 11.741], [5.534, 3.272, 6.572], [1.527, 0.479, 13.153], [0.074, 8.82, 5.87], [6.182, 8.06, 8.506], [6.534, 6.389, 6.479], [7.602, 4.289, 5.295], [2.514, 9.981, 5.964], [3.943, 3.288, 6.217], [4.674, 0.112, 10.436], [9.007, 8.393, 6.073], [4.1, 10.188, 11.903], [3.984, 0.674, 7.821], [2.973, 6.073, 6.385], [8.116, 2.613, 7.198], [3.692, 1.853, 5.462], [0.788, 4.075, 17.951], [1.829, 4.264, 9.526], [9.042, 3.619, 8.046], [3.614, 4.779, 5.562], [7.008, 1.477, 5.262], [1.794, 6.903, 15.198], [8.846, 6.849, 5.52], [9.316, 5.89, 15.965], [6.602, 3.373, 10.534], [8.65, 8.45, 7.671], [5.913, 5.393, 8.779], [3.606, 0.752, 9.381], [8.455, 1.279, 10.62], [8.145, 2.859, 10.841], [3.005, 3.668, 10.456], [5.852, 4.802, 10.275], [0.188, 5.349, 13.835], [4.277, 4.653, 10.562], [7.038, 2.917, 6.032], [7.737, 9.451, 9.967], [1.665, 5.462, 7.136], [2.874, 0.708, 12.281], [0.321, 5.785, 23.606], [10.106, 2.027, 15.927], [2.414, 4.042, 19.419], [7.961, 7.526, 21.597], [5.241, 0.53, 21.792], [6.578, 2.084, 19.833], [8.006, 2.274, 23.551], [3.832, 9.327, 19.873], [0.316, 2.285, 23.611], [4.874, 9.44, 17.717], [10.281, 9.337, 18.343], [10.389, 5.825, 18.317], [2.721, 7.518, 19.487], [0.314, 9.287, 23.612], [6.713, 4.025, 23.178], [7.792, 7.485, 19.556], [5.538, 2.379, 16.4], [1.332, 9.322, 19.56], [0.33, 9.158, 16.262], [0.993, 0.643, 17.613], [7.961, 4.023, 21.593], [8.006, 9.271, 23.557], [5.24, 4.03, 21.788], [1.463, 7.536, 23.183], [-0.009, 0.533, 21.795], [2.514, 0.588, 19.442], [2.711, 7.542, 21.596], [6.605, 5.902, 19.434], [3.518, 4.305, 17.829], [7.961, 0.522, 21.599], [5.24, 7.534, 21.79], [9.111, 2.451, 19.828], [5.04, 5.561, 18.07], [-0.011, 7.535, 21.796], [4.125, 2.281, 22.078], [6.712, 7.526, 23.182], [3.849, 2.34, 19.888], [6.439, 5.702, 16.522], [1.461, 0.535, 23.186], [8.01, 5.77, 23.552], [9.376, 2.28, 22.08], [5.828, 9.139, 16.026], [5.564, 2.279, 23.606], [2.757, 9.287, 23.556], [3.808, 0.735, 17.954], [9.046, 0.455, 18.094], [7.564, 3.924, 19.573], [10.282, 2.313, 18.136], [9.056, 2.084, 13.972], [9.538, -0.03, 14.551], [4.278, 2.189, 14.048], [7.577, 0.35, 19.46], [2.712, 4.033, 21.592], [2.762, 5.785, 23.547], [2.759, 2.288, 23.554], [9.378, 5.779, 22.08], [9.035, 9.271, 20.016], [7.218, 1.331, 14.089], [3.866, 5.75, 19.96], [9.374, 9.282, 22.083], [6.71, 0.525, 23.183], [6.561, 8.968, 19.15], [5.568, 5.779, 23.602], [4.129, 5.782, 22.074], [9.136, 5.687, 19.929], [-0.01, 4.03, 21.794], [1.336, 5.858, 19.715], [8.677, 4.153, 17.787], [1.466, 4.033, 23.181], [4.124, 9.283, 22.081], [5.563, 9.278, 23.609], [2.712, 0.539, 21.599], [5.322, 7.231, 13.778], [6.234, 0.546, 17.974], [5.412, 4.311, 13.524], [1.288, 2.222, 19.558], [7.582, 8.853, 13.798], [0.3, 1.497, 12.923], [8.571, 3.185, 12.354], [1.342, 7.381, 17.814], [5.989, 3.802, 18.361], [8.023, 5.914, 13.749], [5.23, 2.07, 18.288], [7.896, 4.808, 16.291], [1.846, 8.189, 16.295], [3.694, 3.651, 13.376], [5.877, 8.922, 14.259], [6.008, 2.518, 14.727], [0.466, 0.446, 15.791], [1.859, 0.545, 14.767], [4.241, 7.446, 18.084], [7.812, 3.534, 15.108], [9.201, 7.58, 18.103], [3.164, 9.197, 16.519], [6.312, 5.894, 13.135], [2.768, 4.759, 14.337]]}, "run_times": ["melt and quench of 2 cells with the learned potential PET-MAD, 64 runs (168 atoms): 2,103 to 5,665 s each on 4 vCPUs (AMD EPYC, Intel Xeon).", "r²SCAN relaxation, 126 runs (168 atoms): 106 to 608 s each on 16 vCPUs (AMD EPYC, Intel Xeon).", "HSE06 single point, 4 runs (168 atoms): 455 to 755 s each on 16 vCPUs (AMD EPYC)."]}